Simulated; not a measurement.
{"material": "amorphous Si₅₂Al₂₈Ge₂₀ oxide", "nominal_atomic_percent": {"Al": 9.79, "Ge": 6.99, "O": 65.03, "Si": 18.18}, "how_its_cells_were_made": "The learned potential PET-MAD-S 1.6 cooled 6 melts of about 101 atoms (starting temperature 4200 to 4400 K) at 92 to 97 K/ps, with its pressure corrected to DFT's, to 45% of their starting temperature, and then to 300 K in a few ps. VASP, in r²SCAN+rVV10 without spin, then relaxed each glass's atoms and volume at 0 K. Springs kept the hot anions from pairing. So fast a quench leaves more disorder than a real glass has, and the composition may really crystallise or unmix.", "cell": "Number 1 of 6. One cell's values scatter about the glass's.", "atoms_in_the_cell": {"Al": 10, "Ge": 7, "O": 65, "Si": 18}, "structure": {"method": "A learned potential's quench, last relaxed in r²SCAN+rVV10 by our DFT code.", "cubic_cell_side_angstrom": 11.141, "positions_angstrom": {"Al": [[9.01, 9.97, 8.67], [7.77, 2.97, 3.24], [6.32, 10.45, 6.81], [7.02, 8.67, 9.62], [1.37, 1.34, 5.54], [0.87, 1.22, 0.49], [2.26, 3.81, 6.26], [10.2, 8.58, 5.77], [10.26, 2.84, 5.11], [9.6, 1.96, 1.73]], "Ge": [[1.65, 10.92, 9.52], [1.05, 5.51, 8.79], [8.08, 4.25, 7.28], [9.2, 0.3, 6.39], [1.73, 9.28, 7.03], [2.18, 9.2, 1.26], [10.44, 8.96, 2.96]], "O": [[7.25, 3.01, 8.19], [6.12, 7.27, 9.97], [7.01, 5.07, 0.07], [9.7, 10.34, 10.26], [2.15, 3.64, 2.9], [2.21, 6.09, 3.84], [3.31, 8.66, 7.37], [4.4, 5.72, 0.11], [7.0, 9.82, 10.96], [7.02, 6.84, 4.09], [3.56, 4.34, 5.27], [9.13, 3.24, 6.34], [10.13, 7.41, 3.74], [10.97, 6.76, 8.68], [8.74, 5.88, 2.03], [6.85, 4.23, 3.87], [10.67, 0.4, 1.43], [9.11, 5.22, 4.53], [9.51, 2.45, 3.51], [5.1, 11.01, 3.75], [6.92, 1.53, 3.2], [8.36, 0.57, 1.0], [7.06, 5.24, 6.28], [2.08, 1.21, 3.98], [3.23, 10.04, 2.32], [9.28, 2.64, 9.83], [3.18, 0.3, 8.85], [0.82, 3.12, 5.43], [8.77, 5.41, 8.39], [8.73, 8.11, 9.06], [3.04, 7.93, 0.48], [10.09, 9.8, 4.43], [10.61, 1.11, 5.71], [0.98, 9.62, 8.59], [9.36, 7.31, 6.6], [9.37, 9.25, 1.61], [3.45, 9.26, 4.89], [0.84, 8.64, 2.21], [2.08, 11.01, 6.5], [0.48, 4.02, 9.53], [1.74, 5.04, 7.31], [1.64, 10.4, 0.09], [2.27, 6.22, 9.79], [8.89, 0.76, 8.15], [2.26, 1.58, 1.35], [9.79, 9.89, 7.03], [9.66, 4.89, 11.03], [6.26, 7.01, 1.48], [7.17, 9.9, 8.32], [4.32, 2.17, 2.82], [1.94, 5.63, 1.19], [7.6, 0.13, 5.84], [4.89, 0.37, 6.9], [0.78, 8.37, 5.97], [11.13, 5.09, 2.85], [8.32, 3.3, 1.52], [4.13, 6.85, 5.64], [0.74, 1.18, 9.88], [5.72, 8.92, 6.25], [4.7, 5.89, 3.3], [2.71, 2.11, 6.77], [5.22, 8.51, 3.2], [5.67, 0.58, 1.16], [10.88, 2.72, 0.67], [7.02, 1.2, 10.03]], "Si": [[8.38, 4.82, 0.85], [9.82, 5.91, 3.24], [7.46, 5.43, 4.73], [1.61, 5.12, 2.68], [6.89, 0.23, 0.19], [2.91, 6.34, 0.11], [4.24, 8.39, 6.05], [9.43, 6.89, 8.15], [3.66, 5.75, 4.55], [5.49, 1.07, 2.73], [3.4, 0.7, 7.28], [8.08, 1.91, 9.04], [9.54, 10.56, 0.67], [5.8, 7.04, 3.02], [5.91, 6.29, 0.08], [4.22, 9.7, 3.54], [2.7, 2.12, 2.79], [10.41, 3.58, 10.47]]}}, "density": {"method": "The volume that VASP's r²SCAN+rVV10 gave after the learned potential's quench.", "known_error": "It was 4% from the measured density (root mean square) in 45 oxide glasses and dense films.", "g_per_cm3": 2.79}, "thermal_conductivity": {"method": "Calculated by the harmonic theory of Allen and Feldman, in r²SCAN+rVV10 without spin, by our plane-wave PAW DFT code. That relaxed the cell's atoms again at its volume, to 0.003 eV/Å, and found its force constants by perturbation theory, at 500 eV and Γ. They were interpolated to 4×4×4 wavevectors, with the long-ranged forces of the Born charges. A mode's diffusivity sums its couplings to the others by the heat flux, and we gave that sum's delta function a Gaussian's standard deviation of 1.4 meV, which is four spacings of the lower half of the modes. The modes have Bose–Einstein statistics, and the structure is frozen at every temperature. Anharmonicity, the long free paths of sound waves, any electrons' heat and a film's interfaces are left out.", "known_error": "It usually reads low, and it failed its check on films. For about 55 bulk oxide glasses at room temperature, it gave a median 0.8 of the measured value, and 0.65 to 1.1 for eight in ten. About a quarter of those were measured as diffusivities, which we multiplied by our own heat capacities. For 19 oxide and nitride films the median was 0.8 too, but that range was 0.5 to 1.6, and it predicted the changes between one laboratory's films no better than assuming none. In–Zn and In–Ga–Zn oxides read 0.45 to 0.75, and no oxide of Hf or Zr could be checked. Other temperatures are nearly unchecked, and the cold values can be much lower still, as Si₃N₄'s was at 100 K.", "at_300_k_w_per_m_k": 0.817, "along_x_y_and_z_at_300_k_w_per_m_k": [0.831, 0.837, 0.784], "by_temperature_w_per_m_k": {"100 K": 0.42, "150 K": 0.581, "200 K": 0.687, "250 K": 0.762, "300 K": 0.817, "400 K": 0.891, "500 K": 0.936, "600 K": 0.965}}, "dielectric_response": {"method": "Perturbation theory in r²SCAN+rVV10 by our DFT code, on a shifted 2×2×2 mesh, with the ions' part from the harmonic modes at Γ. One soft mode can dominate that part in a cell.", "known_error": "These weren't themselves checked against measurements. In 356 oxide cells both constants were a median 2% above those of a method in VASP, whose static constant erred by about 25% against measured oxides. That one was 1.6 to 1.8 times too high for five of nine films with much La or Zr, and only 0.4 to 0.6 of the four highest measured constants, those of Nb₂O₅, SrTa₂O₆, LaLuO₃ and a bismuth borate.", "electronic_dielectric_constant": 2.41, "static_dielectric_constant": 5.12, "mean_born_charges_e": {"Al": 2.72, "Ge": 3.2, "O": -1.66, "Si": 3.22}}, "run_times": ["r²SCAN+rVV10 relaxation, perturbation theory with a field and Allen–Feldman sums in our DFT code (100 atoms): 426 s on 16 vCPUs (AMD EPYC)."]}